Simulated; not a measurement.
{"series": "Cu in elemental metals, between the sites", "what_changes": "the host", "about": "These values are gathered from the members' own records, and the series may have further members that aren't given here. A pair of members is compared in the methods that have both. The methods disagree on it if two put it in opposite orders, each by more than any stated margin, and it's otherwise too close to tell if one is within that margin. Signs are counted likewise. A percentage is null where the mean size is within the margin. Agreement between methods doesn't show that they're right.", "quantities": [{"quantity": "the solution energy from the guest's element, in eV", "methods_and_checks": [{"for": ["Ti", "Zr", "Nb", "Hf", "Ta", "β-Ta", "β-W"], "about": "Calculated in the DFT code at 0 K, at r²SCAN's structures, which began from a learned potential's search. The other methods are single points. These solution energies haven't been checked against measurements."}, {"for": ["V"], "about": "The other methods are single points. These solution energies haven't been checked against measurements."}], "members": [{"member": "Ti", "r²SCAN": 1.95, "PBEsol": 1.89, "RPBE": 2.05, "optB86b-vdW": 1.9}, {"member": "V"}, {"member": "Zr", "r²SCAN": 1.57, "PBEsol": 1.54, "RPBE": 1.56, "optB86b-vdW": 1.53}, {"member": "Nb", "r²SCAN": 2.72, "PBEsol": 3.05, "RPBE": 2.85, "optB86b-vdW": 2.98}, {"member": "Hf", "r²SCAN": 2.16, "PBEsol": 2.17, "RPBE": 2.12, "optB86b-vdW": 2.16}, {"member": "Ta", "r²SCAN": 3.43, "PBEsol": 3.78, "RPBE": 3.49, "optB86b-vdW": 3.71}, {"member": "β-Ta", "r²SCAN": 2.45, "PBEsol": 2.46, "RPBE": 2.46, "optB86b-vdW": 2.43}, {"member": "β-W", "r²SCAN": 6.02, "PBEsol": 5.85, "RPBE": 5.79, "optB86b-vdW": 5.75}]}, {"quantity": "the migration barrier as an interstitial, along the easiest direction, in eV", "methods_and_checks": [{"for": ["Ti", "Zr", "Nb", "Hf", "Ta", "β-Ta", "β-W"], "about": "Calculated in the DFT code at 0 K, at r²SCAN's structures, which began from a learned potential's search. The other methods are single points. Fast diffusers' activation energies in Ti and Zr were on average 24% off the measured ones. That misses our mark for the values."}, {"for": ["V"], "about": "The other methods are single points. Fast diffusers' activation energies in Ti and Zr were on average 24% off the measured ones. That misses our mark for the values."}], "members": [{"member": "Ti", "r²SCAN": 0.26, "PBEsol": 0.28, "RPBE": 0.19, "optB86b-vdW": 0.27}, {"member": "V"}, {"member": "Zr", "note": "Its own record lists a doubt.", "r²SCAN": 0.23, "PBEsol": 0.21, "RPBE": 0.27, "optB86b-vdW": 0.23}, {"member": "Nb", "r²SCAN": 0.04, "PBEsol": 0.04, "RPBE": 0.04, "optB86b-vdW": 0.04}, {"member": "Hf", "note": "Its own record lists a doubt.", "r²SCAN": 0.45, "PBEsol": 0.44, "RPBE": 0.5, "optB86b-vdW": 0.44}, {"member": "Ta", "r²SCAN": 0.03, "PBEsol": 0.03, "RPBE": 0.03, "optB86b-vdW": 0.03}, {"member": "β-Ta", "r²SCAN": 0.92, "PBEsol": 0.88, "RPBE": 0.83, "optB86b-vdW": 0.86}, {"member": "β-W", "r²SCAN": 0.54, "PBEsol": 0.55, "RPBE": 0.53, "optB86b-vdW": 0.55}]}]}